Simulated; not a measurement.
{"material": "amorphous SiO₂/largely crystalline HfO₂ with an oxide layer of 75% V and 25% Ca", "family": "dipole layers between amorphous silica and largely crystalline hafnia", "design": {"dopant": "Ca", "codopant": "V", "share": 75}, "added_cations_1e14_per_cm2": {"Ca": 1.81, "V": 5.44}, "method": "Learned potentials made this structure. NEP89 quenched the two films, and PET-MAD relaxed them, and then, with every mass set to 25 u, melted the middle of the stack at 5000 K, held it at 3200 K for 4.5 ps, cooled it to 1400 K in 9 ps and then to 100 K, and relaxed it. r²SCAN at 500 eV (PAW, Γ point, dipole correction) then relaxed it for up to 12 steps, towards 0.12 eV/Å. Atoms tagged 0 stayed where the potentials put them, and those tagged 2 moved as one body. The undoped stacks' and crystalline oxides' values were calculated beforehand in the DFT code, with the same PAW files. A threshold shift is the vacuum step of a blank, which is the same stack with a layer of HfO₂, less this stack's.", "check_against_measurements": "This method missed its check: for six elements, differences between mean shifts were 0.32 V off, where 0.25 was allowed and predicting no change gives 0.44. That supports a large change's direction, and not its size. The other quantities are unchecked. No measured shift was compared for Ca. No measured shift was compared for V.", "limits": "There is no silicon channel, gate metal or fixed charge, and the layer was put at the interface by hand. The potentials have no explicit long-range electrostatics. PET-MAD's energies favour large dipoles more than r²SCAN's do, so it probably exaggerates differences between layers. The slab's free faces can set its gap. The melt's height is fixed by an assumed volume for each oxide, which the added thickness mostly repeats.", "note": "This is one small glass. Its step scatters from glass to glass by 0.6 to 1.2 V, depending on the layer, so only the mean of many is a prediction. A state's shares are as the DFT code divides it among the atoms, and another division would give other shares.", "zero_of_the_shifts": "The blank only adds HfO₂ to HfO₂, which should shift nothing, yet its vacuum step lies 0.26 ± 0.05 V from that of the stack with no layer, for an unknown cause. So the zero of these shifts is unsure by about that much, and those from the blank were mostly more negative than the measured ones.", "threshold_shift_of_all_cells_V": {"mean": -0.392, "standard_error": 0.072, "cells": 125, "mean_from_the_stack_with_no_layer": -0.116}, "r2SCAN": {"vacuum_step_hafnia_less_silica_eV": 2.218, "slab_gap_eV": 0.285, "highest_filled_state_shares": {"Si": 0.0, "O": 0.95, "Hf": 0.05, "V": 0.0, "Ca": 0.0}, "lowest_empty_state_shares": {"Si": 0.02, "O": 0.29, "Hf": 0.0, "V": 0.69, "Ca": 0.0}, "threshold_shift_V": -2.614, "largest_force_left_eV_per_angstrom": 0.082, "dopants": {"Ca": {"effective_coordination_number": 6.29, "oxygen_bond_angstrom": 2.382, "share_of_its_oxygens_on_Si": 0.3, "share_of_its_oxygens_on_Hf": 0.5}, "V": {"effective_coordination_number": 4.21, "oxygen_bond_angstrom": 1.74, "share_of_its_oxygens_on_Si": 0.33, "share_of_its_oxygens_on_Hf": 0.5}}, "Si_O_Si_bridges": 38, "oxygens_on_one_Si": 20, "O_O_bonds": 0}, "structure_from_the_learned_potentials": {"cell_angstrom": [10.5, 10.5, 31.0], "elements": "Si O O Si Si Si Si O O Si Si O Si O O O O O O Si O O Si O O O O Si O Si O Si O O O O O O Si O O O Si O Si O Si Si O Si O Si Si O O Si O O O O O O O Si O Si O O O O O O O O O O Hf O O O O O O Hf Hf O Hf Hf Hf Hf O Hf O O Hf Hf Hf O O O O O O Hf Hf O O O O O O O Hf O O Hf O O O O O Hf O Hf O O O O O O O Hf O Hf O Hf Hf O O O Hf O Hf Hf O V O O O O O O V O O V V O V O Ca O O V O O O O Ca", "tags": "1110011111001010100011011001101010001010101110000111001010011011011101011112112112111111121112112111212211211121221112212111221212211211211122111111111111111111111111111", "positions_angstrom": [[6.447, 6.606, 18.077], [6.255, 4.662, 12.915], [4.158, 7.232, 13.728], [3.596, 3.694, 6.86], [5.059, 10.08, 8.68], [7.814, 4.621, 12.412], [1.335, 4.209, 13.18], [2.56, 0.512, 11.774], [8.586, 1.233, 13.987], [3.626, 9.846, 11.48], [6.963, 6.134, 8.448], [6.933, 4.547, 8.738], [9.653, 9.446, 11.245], [4.485, 0.013, 5.47], [3.873, 3.102, 15.811], [4.47, 0.942, 7.984], [6.132, 4.584, 20.332], [0.477, 1.61, 8.127], [4.698, 9.013, 7.532], [1.615, 8.083, 7.319], [0.054, 8.097, 10.853], [10.157, 5.732, 9.594], [4.222, 6.594, 6.813], [0.436, 4.52, 11.839], [7.994, 3.701, 11.063], [10.227, 4.294, 7.469], [6.672, 10.283, 8.847], [5.308, 8.348, 13.345], [4.606, 5.076, 10.62], [5.058, 1.201, 6.467], [3.965, 1.95, 13.412], [3.952, 9.093, 6.068], [9.909, 10.422, 9.968], [4.401, 7.62, 5.532], [2.312, 8.982, 6.11], [0.42, 6.954, 7.247], [1.987, 6.083, 10.657], [8.428, 6.353, 7.745], [4.424, 3.603, 9.958], [5.656, 6.439, 7.555], [2.792, 8.487, 11.277], [4.059, 3.789, 8.408], [2.901, 2.037, 12.237], [3.353, 2.832, 10.927], [7.239, 3.264, 9.685], [4.502, 2.638, 6.016], [7.608, 0.792, 7.948], [0.862, 3.185, 7.944], [8.03, 2.126, 8.819], [7.379, 7.372, 11.259], [2.879, 4.743, 13.1], [0.842, 4.938, 10.347], [9.959, 5.845, 7.986], [2.048, 3.235, 6.844], [8.128, 8.8, 11.395], [10.395, 0.1, 8.381], [6.936, 7.076, 9.756], [1.39, 3.783, 9.371], [3.802, 5.15, 6.212], [4.443, 9.932, 10.129], [6.38, 8.794, 14.401], [8.996, 0.065, 7.519], [7.442, 2.824, 18.635], [4.517, 1.884, 14.939], [0.916, 9.347, 8.12], [6.276, 3.884, 18.901], [5.771, 2.702, 10.098], [5.928, 7.437, 12.084], [6.688, 1.162, 6.632], [3.588, 5.362, 17.422], [2.917, 7.122, 7.728], [8.19, 6.17, 11.965], [5.186, 6.987, 19.076], [9.22, 7.626, 21.737], [2.001, 3.353, 17.971], [6.811, 0.253, 25.53], [2.403, 7.693, 15.09], [7.226, 0.251, 16.044], [8.741, 6.03, 23.89], [9.847, 0.406, 16.223], [8.16, 3.2, 15.953], [10.005, 3.989, 23.149], [6.44, 1.403, 20.542], [1.86, 9.861, 20.082], [10.152, 6.545, 17.464], [2.736, 8.552, 18.666], [4.552, 1.033, 19.813], [5.332, 6.433, 21.118], [0.257, 2.359, 22.231], [5.339, 5.83, 24.4], [1.138, 8.416, 21.112], [5.708, 2.188, 22.571], [0.061, 2.782, 15.75], [3.652, 9.421, 24.358], [2.94, 6.573, 18.947], [10.384, 5.912, 22.53], [7.678, 7.608, 23.184], [10.069, 8.201, 18.772], [1.16, 0.673, 21.399], [10.142, 2.052, 18.478], [6.723, 4.831, 25.374], [3.893, 8.48, 16.212], [0.443, 7.531, 23.654], [5.571, 9.872, 24.34], [2.866, 10.126, 17.133], [6.733, 8.047, 21.226], [7.485, 2.696, 23.44], [6.45, 5.964, 22.714], [7.908, 6.873, 18.75], [9.852, 4.604, 17.523], [2.063, 2.493, 23.275], [2.856, 0.852, 18.787], [2.815, 0.565, 23.102], [6.137, 7.9, 24.51], [4.362, 0.455, 15.662], [8.36, 8.382, 20.11], [4.025, 7.359, 22.294], [6.456, 0.285, 22.723], [4.697, 4.117, 23.377], [9.027, 10.155, 20.845], [3.585, 6.561, 24.902], [2.977, 4.103, 22.151], [1.317, 6.842, 16.413], [0.074, 4.054, 19.447], [8.62, 9.287, 23.801], [9.964, 0.821, 23.245], [3.498, 5.465, 20.527], [8.976, 2.417, 25.479], [9.38, 2.646, 20.755], [1.912, 5.656, 22.868], [4.532, 1.307, 23.926], [8.299, 1.37, 19.754], [8.294, 10.044, 18.44], [8.253, 0.946, 24.361], [4.113, 2.433, 21.3], [10.302, 9.352, 22.527], [8.377, 4.072, 24.575], [9.807, 5.331, 20.67], [1.43, 3.527, 20.878], [0.606, 4.732, 14.48], [2.535, 7.688, 23.658], [1.53, 9.62, 23.406], [5.737, 9.398, 16.488], [4.586, 5.543, 12.508], [6.069, 2.217, 14.623], [3.512, 3.681, 17.45], [1.524, 2.557, 12.963], [1.104, 5.882, 18.876], [10.083, 9.915, 12.694], [1.35, 7.242, 13.208], [4.605, 9.671, 12.732], [3.615, 10.315, 21.188], [1.462, 7.47, 11.576], [6.328, 5.023, 17.716], [5.047, 10.226, 18.147], [9.436, 4.345, 15.313], [7.618, 1.725, 15.224], [6.437, 7.608, 16.827], [9.724, 9.517, 17.603], [4.797, 3.014, 18.57], [8.573, 9.384, 14.462], [8.74, 4.143, 13.63], [0.832, 10.204, 18.06], [0.384, 1.664, 16.962], [1.7, 9.445, 15.218], [9.044, 5.912, 15.628], [9.423, 8.38, 16.367], [1.932, 1.24, 16.272], [0.654, 0.739, 14.201]]}, "structure_after_r2SCAN": {"cell_angstrom": [10.5, 10.5, 31.0], "elements": "Si O O Si Si Si Si O O Si Si O Si O O O O O O Si O O Si O O O O Si O Si O Si O O O O O O Si O O O Si O Si O Si Si O Si O Si Si O O Si O O O O O O O Si O Si O O O O O O O O O O Hf O O O O O O Hf Hf O Hf Hf Hf Hf O Hf O O Hf Hf Hf O O O O O O Hf Hf O O O O O O O Hf O O Hf O O O O O Hf O Hf O O O O O O O Hf O Hf O Hf Hf O O O Hf O Hf Hf O V O O O O O O V O O V V O V O Ca O O V O O O O Ca", "tags": "1110011111001010100011011001101010001010101110000111001010011011011101011112112112111111121112112111212211211121221112212111221212211211211122111111111111111111111111111", "positions_angstrom": [[6.71, 6.558, 17.953], [6.328, 4.644, 12.885], [4.28, 7.214, 13.697], [3.596, 3.694, 6.86], [5.059, 10.08, 8.68], [7.917, 4.585, 12.44], [1.402, 4.218, 13.176], [2.601, 0.503, 11.778], [8.799, 1.192, 13.884], [3.677, 9.84, 11.501], [6.963, 6.134, 8.448], [6.933, 4.547, 8.738], [9.731, 9.4, 11.213], [4.485, 0.013, 5.47], [4.161, 3.132, 15.717], [4.47, 0.942, 7.984], [6.433, 4.532, 20.206], [0.477, 1.61, 8.127], [4.698, 9.013, 7.532], [1.615, 8.083, 7.319], [0.154, 8.083, 10.778], [10.164, 5.725, 9.588], [4.222, 6.594, 6.813], [0.495, 4.584, 11.847], [8.049, 3.688, 11.045], [10.227, 4.294, 7.469], [6.672, 10.283, 8.847], [5.421, 8.341, 13.317], [4.657, 5.075, 10.604], [5.058, 1.201, 6.467], [4.012, 1.935, 13.378], [3.952, 9.093, 6.068], [9.937, 10.426, 9.961], [4.401, 7.62, 5.532], [2.312, 8.982, 6.11], [0.42, 6.954, 7.247], [2.039, 6.082, 10.57], [8.428, 6.353, 7.745], [4.456, 3.606, 9.953], [5.656, 6.439, 7.555], [2.874, 8.465, 11.276], [4.059, 3.789, 8.408], [2.95, 2.045, 12.212], [3.376, 2.812, 10.877], [7.261, 3.271, 9.699], [4.502, 2.638, 6.016], [7.608, 0.792, 7.948], [0.862, 3.185, 7.944], [8.03, 2.126, 8.819], [7.449, 7.34, 11.241], [2.954, 4.736, 13.055], [0.865, 4.952, 10.342], [9.959, 5.845, 7.986], [2.048, 3.235, 6.844], [8.214, 8.761, 11.332], [10.395, 0.1, 8.381], [6.958, 7.08, 9.739], [1.39, 3.783, 9.371], [3.802, 5.15, 6.212], [4.458, 9.959, 10.128], [6.548, 8.784, 14.308], [8.996, 0.065, 7.519], [7.752, 2.786, 18.541], [4.711, 1.873, 14.846], [0.916, 9.347, 8.12], [6.564, 3.831, 18.779], [5.793, 2.693, 10.082], [5.999, 7.432, 12.039], [6.688, 1.162, 6.632], [3.817, 5.384, 17.347], [2.917, 7.122, 7.728], [8.259, 6.14, 11.931], [5.477, 6.937, 18.976], [9.538, 7.521, 21.616], [2.319, 3.306, 17.879], [7.113, 0.146, 25.418], [2.579, 7.674, 15.043], [7.424, 0.282, 15.93], [9.043, 5.922, 23.777], [10.078, 0.248, 16.095], [8.268, 3.167, 15.904], [10.307, 3.882, 23.036], [6.725, 1.346, 20.432], [2.141, 9.758, 19.983], [10.293, 6.518, 17.384], [2.98, 8.494, 18.512], [4.828, 0.962, 19.72], [5.631, 6.352, 21.006], [0.553, 2.249, 22.149], [5.64, 5.722, 24.287], [1.507, 8.264, 20.998], [6.013, 2.087, 22.473], [0.17, 2.595, 15.556], [3.953, 9.314, 24.245], [3.14, 6.52, 18.914], [10.685, 5.806, 22.43], [7.979, 7.5, 23.071], [10.383, 8.157, 18.696], [1.45, 0.572, 21.285], [10.388, 2.024, 18.319], [7.025, 4.724, 25.261], [4.113, 8.482, 16.089], [0.745, 7.423, 23.541], [5.873, 9.765, 24.227], [3.09, 10.122, 17.029], [7.039, 7.95, 21.109], [7.787, 2.589, 23.328], [6.744, 5.871, 22.591], [8.218, 6.807, 18.572], [10.146, 4.486, 17.232], [2.365, 2.385, 23.162], [3.139, 0.792, 18.679], [3.117, 0.457, 22.99], [6.438, 7.793, 24.397], [4.59, 0.468, 15.614], [8.657, 8.292, 20.025], [4.322, 7.265, 22.17], [6.758, 0.178, 22.61], [4.999, 4.009, 23.264], [9.333, 10.056, 20.717], [3.886, 6.454, 24.789], [3.287, 3.997, 22.07], [1.432, 6.864, 16.326], [0.404, 3.937, 19.376], [8.922, 9.18, 23.688], [10.266, 0.714, 23.132], [3.779, 5.368, 20.417], [9.278, 2.309, 25.367], [9.694, 2.521, 20.647], [2.214, 5.548, 22.755], [4.833, 1.2, 23.814], [8.569, 1.298, 19.649], [8.532, 9.989, 18.323], [8.555, 0.838, 24.248], [4.396, 2.338, 21.207], [10.607, 9.239, 22.441], [8.679, 3.965, 24.462], [10.089, 5.219, 20.542], [1.728, 3.422, 20.756], [0.722, 4.713, 14.509], [2.836, 7.581, 23.545], [1.832, 9.512, 23.293], [5.959, 9.375, 16.418], [4.68, 5.532, 12.504], [6.243, 2.137, 14.382], [3.811, 3.694, 17.367], [1.568, 2.578, 12.893], [1.33, 5.766, 18.708], [10.206, 9.819, 12.653], [1.442, 7.201, 13.16], [4.679, 9.657, 12.728], [3.903, 10.217, 21.061], [1.544, 7.445, 11.54], [6.598, 4.973, 17.589], [5.347, 10.165, 18.089], [9.603, 4.347, 15.442], [7.792, 1.734, 15.064], [6.67, 7.578, 16.715], [9.974, 9.461, 17.525], [5.09, 2.972, 18.454], [8.756, 9.351, 14.464], [8.837, 4.099, 13.619], [1.072, 10.186, 17.954], [0.575, 1.566, 16.802], [1.901, 9.421, 15.079], [9.128, 5.927, 15.596], [9.599, 8.309, 16.32], [2.149, 1.226, 16.143], [0.811, 0.697, 14.081]]}, "run_times": ["melt and quench of 2 cells with the learned potential PET-MAD, 64 runs (169 atoms): 3,159 to 12,857 s each on 4 vCPUs (AMD EPYC, Intel Xeon).", "r²SCAN relaxation, 128 runs (169 atoms): 112 to 1,063 s each on 16 vCPUs (AMD EPYC, Intel Xeon).", "HSE06 single point, 4 runs (169 atoms): 953 to 1,256 s each on 16 vCPUs (AMD EPYC, Intel Xeon)."]}